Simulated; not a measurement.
{"formula": "SrZnO2", "space_group": "P3_121", "property": "dielectric response", "method": {"name": "r²SCAN perturbation theory, at 0 K", "program": "dft", "known_error": "In our tests against measurements, in r²SCAN, electronic permittivities of main-group and closed-shell compounds were typically 4% too high (65 crystals), and static ones under 20 were 4% off (85, mostly measured at room temperature)."}, "notes": ["The indices and the reflectance, at normal incidence, hold well below the gap and above the vibrations, and the polarisability is by Clausius and Mossotti's relation. A single permittivity is a mean over directions, and the single index and the reflectance follow from the mean electronic permittivity. The principal indices are listed lowest first, and the birefringence is their spread.", "Tensors have x along a and y in the plane of a and b, and a Born tensor is that of the atom at its site's listed position, with a row for each direction of the field.", "The listed frequencies are harmonic, at Γ and transverse, with each degenerate set given once. Stability away from Γ wasn't calculated.", "The static permittivity is for a cell that keeps its shape, so it leaves out any part from a piezoelectric strain.", "The remaining notes are on the crystal's structure and ground state.", "The gap in r²SCAN is typically 20 to 30% too narrow, by our tests."], "structure": {"cell": {"a": 5.681, "c": 6.517}, "sites": [["Sr", "3a", 0.3485, 0, "1/3"], ["Zn", "3b", 0.4061, 0, "5/6"], ["O", "6c", 0.0986, 0.6866, 0.9464]], "relaxed_in": "r²SCAN", "starting_structure": "a calculated one from the Alexandria database"}, "values": {"static_permittivity": 14.3, "electronic_permittivity": 3.64, "ionic_permittivity": 10.6, "refractive_index": 1.91, "principal_refractive_indices": [1.905, 1.905, 1.911], "birefringence": 0.006, "reflectance_below_the_gap": 0.097, "electronic_polarisability_Å3_per_formula_unit": 6.78, "static_permittivity_tensor": [[15.2, 0, 0], [0, 15.2, 0], [0, 0, 12.5]], "electronic_permittivity_tensor": [[3.63, 0, 0], [0, 3.63, 0], [0, 0, 3.65]], "born_charges_e": [{"site": "Sr", "mean": 2.41, "tensor": [[2.2, 0, 0], [0, 2.64, -0.13], [0, -0.06, 2.38]]}, {"site": "Zn", "mean": 1.9, "tensor": [[1.76, 0, 0], [0, 2.06, -0.03], [0, -0.25, 1.88]]}, {"site": "O", "mean": -2.15, "tensor": [[-2.06, -0.41, 0.21], [-0.26, -2.26, 0.22], [0.11, 0.28, -2.13]]}], "infrared_active_frequencies_cm-1": [47, 127, 134, 151, 156, 197, 212, 231, 248, 251, 299, 302, 315, 355, 530, 577, 642], "permittivity_that_each_adds": [3.79, 0.1, 0.48, 0.13, 0.4, 0.88, 0.05, 0.03, 0.01, 1.63, 2.1, 0.28, 0.07, 0.04, 0.51, 0.12, 0.0], "other_optical_frequencies_cm-1": [136, 140, 273, 321, 532], "highest_polar_longitudinal_frequency_cm-1": 644}, "ground_state": {"method": "r²SCAN", "program": "dft", "energy_above_hull_meV_per_atom": 27, "magnetic_order": "none"}, "notes_on_the_results": {"notes": ["Of the 10.6 that the ions add to the mean permittivity, 3.79 comes from the vibration at 47 cm⁻¹ (kinetic energy 64% Sr, 21% O and 15% Zn), 2.10 from that at 299 cm⁻¹ (75% O and 22% Zn) and 1.63 from that at 251 cm⁻¹ (81% O). The polar vibrations' mean frequency, weighted by what each adds and taken over inverse squares, is 76 cm⁻¹.", "The lowest optical vibration's kinetic energy is 64% Sr, 21% O and 15% Zn, and the highest one's 96% O.", "The remaining notes are on the crystal's structure and ground state.", "The crystal lies 27 meV per atom above another structure of this formula, a measured one (COD 1540012) in space group Pnma."]}, "run_times": {"this_property": ["r²SCAN DFPT Γ-point phonons, permittivity and Born charges with their ground state (12 atoms, 100 k-points, further k-points of its own for the field's response): 26 s on 16 vCPUs (AMD EPYC)."]}}